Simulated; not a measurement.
{"property": "the formation energy of a kink in a step, from a kinked vicinal face", "crystal": "NiAl, in the B2 structure", "terrace": "(110)", "step": "the step along [1-11]", "kinked_faces": "(6 5 -2) and (10 7 -2)", "series": ["Kinks in the step along [1-11] on NiAl(110), by the kinks' spacing", "Kinks every 2 periods in the step along [1-11] between the (110) terraces of B2 crystals, by the crystal"], "method": "Plane-wave PAW DFT in VASP 6.6.1, in r²SCAN+rVV10, PBEsol, RPBE and LDA, with the datasets Al and Ni (made for PBE), a cutoff of 400 eV and 0.3 eV of first-order Methfessel–Paxton smearing, from which the energies are extrapolated to none. In rVV10, b is 11.95. PBEsol relaxed the atoms, keeping their symmetry, until no force passed 0.010 eV/Å, with rough real-space projectors and at least 8 k-points in the whole zone. Each method's energy is a single point on that structure, stretched to the method's own bulk lattice, on at least 40 k-points in PBEsol and as dense a mesh in the others. Each slab's energy includes a small correction for the truncation of its Ewald sum. The runs have no spin. There is no spin–orbit, zero-point or thermal term. No reconstruction was tried, though some real faces and edges have one.", "definitions": "At a kink a step moves sideways by one row of atoms. Its energy is that of a vicinal face with regularly kinked steps, less that of its terraces, from flat slabs, and less that of the same length of straight step, from a vicinal face with nearly the same terraces' width and thickness. It includes the kinks' interaction at this spacing. This step has 4 sorts of kink, and the value is their mean, which is half the energy of making a pair with no excess of either element. The energy of one that turns one way, against one that turns the other, depends on our measuring the step's length by perpendicular projection. That of one that ends in either element depends on the chemical potentials, and is given midway between the pure elements' limits. Each slab was cut from the bulk crystal with a centre of inversion, so that its two faces are alike, and no atom is held. Lengths are in Å, and atoms are listed from the outermost in. Neighbours are those within 2.98 Å as cut. An atom's move and the mean change in its distances to them are from the slab as cut. Its d centre is the mean energy of its filled d states, relative to the Fermi level.", "kink_energy_meV": {"r²SCAN+rVV10": 308, "PBEsol": 296, "RPBE": 255, "LDA": 306}, "changes_in_PBEsol's_kink_energy_in_numerical_checks": {"slabs about 9.5 Å thick in place of 12.5": "+86 meV (29%)", "a k-mesh about 1.25 times as coarse each way": "+0 meV (0%)", "slabs about 18 Å thick in place of 12.5": "+29 meV (10%)"}, "trial_with_spin": "In r²SCAN+rVV10, on the relaxation's k-mesh and begun with 1 μB on each transition-metal atom, a thinner kinked slab kept no moment over 0.05 μB.", "straight_step's_energy_at_this_thickness_meV_per_period": {"r²SCAN+rVV10": 754, "PBEsol": 707, "RPBE": 601, "LDA": 722}, "in_PBEsol": {"kinked_slabs": [{"kinks'_spacing_ang": 8.3, "terraces'_mean_width_ang": 7.7, "missing_neighbours_per_kink_beyond_the_straight_step's": 1.33, "fall_in_the_kink's_energy_by_relaxation_meV": 124, "each_kink_has": "0.5 fewer Al atoms than the crystal and its terraces would have", "its_changes_in_numerical_checks": {"slabs about 9.5 Å thick in place of 12.5": "+83 meV (20%)", "a k-mesh about 1.25 times as coarse each way": "+0 meV (0%)", "slabs about 18 Å thick in place of 12.5": "+46 meV (11%)"}, "face": "(6 5 -2)", "atoms": {"Ni": 34, "Al": 33}, "thickness_in_the_terrace's_layers": 6.2, "cell_ang": [[8.589, 0.0, 0.0], [3.817, 7.694, 0.0], [0.0, 0.0, 23.7]], "upper_face's_atoms_that_lack_neighbours": ["Al at 10.52 5.37 17.47; 8 neighbours; moved by +0.02 -0.07 -0.06; bonds -1.0%", "Ni at 8.23 5.92 17.44; 7 neighbours; moved by +0.11 -0.17 -0.27; bonds -5.5%; d centre -1.58 eV", "Al at 6.69 4.10 17.21; 9 neighbours; moved by +0.01 -0.04 +0.04; bonds +0.3%", "Ni at 4.31 4.67 17.14; 8 neighbours; moved by +0.02 -0.12 -0.22; bonds -3.8%; d centre -1.78 eV", "Al at 2.86 2.81 16.91; 10 neighbours; moved by -0.01 -0.03 +0.09; bonds +0.4%", "Ni at 9.07 3.47 16.86; 10 neighbours; moved by +0.01 -0.02 -0.14; bonds -2.2%; d centre -1.94 eV", "Al at 7.62 1.53 16.56; 10 neighbours; moved by -0.01 -0.01 +0.10; bonds +0.6%", "Ni at 5.25 2.23 16.52; 10 neighbours; moved by +0.00 +0.04 -0.12; bonds -2.1%; d centre -1.96 eV", "Al at 3.80 0.24 16.26; 11 neighbours; moved by -0.02 +0.01 +0.15; bonds +1.2%", "Ni at 1.41 0.99 16.19; 10 neighbours; moved by -0.02 +0.11 -0.10; bonds -2.0%; d centre -1.98 eV", "Ni at 9.99 7.32 15.96; 12 neighbours; moved by -0.03 +0.04 +0.02; bonds -0.1%; d centre -2.10 eV", "Al at 3.84 6.68 15.91; 12 neighbours; moved by +0.02 +0.05 +0.15; bonds +0.8%", "Ni at 6.19 6.01 15.66; 13 neighbours; moved by -0.01 +0.04 +0.08; bonds +0.2%; d centre -2.09 eV"]}, {"kinks'_spacing_ang": 8.3, "terraces'_mean_width_ang": 7.7, "missing_neighbours_per_kink_beyond_the_straight_step's": 1.33, "fall_in_the_kink's_energy_by_relaxation_meV": -83, "each_kink_has": "0.5 more Al atoms than the crystal and its terraces would have", "its_changes_in_numerical_checks": {"slabs about 9.5 Å thick in place of 12.5": "+113 meV", "a k-mesh about 1.25 times as coarse each way": "+2 meV", "slabs about 18 Å thick in place of 12.5": "+54 meV"}, "face": "(6 5 -2)", "atoms": {"Al": 34, "Ni": 33}, "thickness_in_the_terrace's_layers": 6.0, "cell_ang": [[8.589, 0.0, 0.0], [3.817, 7.694, 0.0], [0.0, 0.0, 23.7]], "upper_face's_atoms_that_lack_neighbours": ["Al at 8.12 6.01 17.58; 7 neighbours; moved by +0.01 -0.08 -0.13; bonds -1.7%", "Al at 4.31 4.77 17.32; 8 neighbours; moved by +0.02 -0.03 -0.03; bonds -0.3%", "Ni at 10.52 5.31 17.30; 8 neighbours; moved by +0.03 -0.14 -0.23; bonds -3.5%; d centre -1.79 eV", "Al at 9.07 3.44 17.09; 10 neighbours; moved by +0.01 -0.05 +0.09; bonds +0.7%", "Ni at 6.70 4.09 17.01; 9 neighbours; moved by +0.02 -0.05 -0.17; bonds -2.3%; d centre -2.02 eV", "Al at 5.24 2.17 16.75; 10 neighbours; moved by -0.01 -0.02 +0.11; bonds +0.8%", "Ni at 2.87 2.86 16.70; 10 neighbours; moved by +0.00 +0.02 -0.12; bonds -1.9%; d centre -1.95 eV", "Al at 1.43 0.87 16.40; 10 neighbours; moved by +0.00 -0.01 +0.11; bonds +0.8%", "Ni at 7.64 1.61 16.35; 10 neighbours; moved by +0.01 +0.07 -0.12; bonds -2.1%; d centre -1.98 eV", "Ni at 3.82 0.28 16.11; 11 neighbours; moved by +0.00 +0.05 +0.00; bonds -0.3%; d centre -2.18 eV", "Al at 10.04 7.32 16.08; 12 neighbours; moved by +0.02 +0.04 +0.15; bonds +0.8%", "Ni at 3.78 6.67 15.77; 12 neighbours; moved by -0.03 +0.04 +0.02; bonds -0.2%; d centre -2.16 eV", "Al at 6.17 6.01 15.66; 13 neighbours; moved by -0.03 +0.03 +0.08; bonds +0.0%"]}, {"kinks'_spacing_ang": 11.6, "terraces'_mean_width_ang": 8.5, "missing_neighbours_per_kink_beyond_the_straight_step's": 0.67, "fall_in_the_kink's_energy_by_relaxation_meV": -72, "each_kink_has": "0.5 fewer Al atoms than the crystal and its terraces would have", "its_changes_in_numerical_checks": {"slabs about 9.5 Å thick in place of 12.5": "+58 meV (8%)", "a k-mesh about 1.25 times as coarse each way": "-1 meV (0%)", "slabs about 18 Å thick in place of 12.5": "+14 meV (2%)"}, "face": "(10 7 -2)", "atoms": {"Ni": 53, "Al": 52}, "thickness_in_the_terrace's_layers": 6.2, "cell_ang": [[11.804, 0.0, 0.0], [0.0, 8.589, 0.0], [0.0, 0.0, 24.0]], "upper_face's_atoms_that_lack_neighbours": ["Al at 5.95 7.10 17.83; 8 neighbours; moved by +0.04 -0.06 -0.07; bonds -1.0%", "Ni at 8.37 7.50 17.80; 7 neighbours; moved by +0.04 -0.13 -0.22; bonds -3.6%; d centre -1.59 eV", "Al at 1.07 6.17 17.62; 8 neighbours; moved by +0.03 -0.04 -0.05; bonds -0.5%", "Ni at 3.58 6.57 17.57; 8 neighbours; moved by +0.11 -0.11 -0.21; bonds -3.4%; d centre -1.78 eV", "Al at 8.00 5.19 17.49; 10 neighbours; moved by +0.02 -0.06 +0.05; bonds +0.5%", "Ni at 10.48 5.72 17.38; 9 neighbours; moved by +0.06 -0.01 -0.17; bonds -2.3%; d centre -1.75 eV", "Al at 3.13 4.27 17.30; 10 neighbours; moved by +0.00 -0.03 +0.09; bonds +0.8%", "Ni at 5.57 4.77 17.18; 10 neighbours; moved by +0.02 +0.00 -0.14; bonds -2.0%; d centre -1.98 eV", "Al at 10.07 3.35 17.05; 10 neighbours; moved by +0.00 +0.01 +0.08; bonds +0.7%", "Ni at 0.69 3.84 16.97; 10 neighbours; moved by +0.00 +0.03 -0.12; bonds -1.7%; d centre -1.98 eV", "Al at 5.20 2.39 16.82; 10 neighbours; moved by -0.01 +0.00 +0.08; bonds +0.6%", "Ni at 7.62 2.92 16.75; 10 neighbours; moved by -0.02 +0.06 -0.11; bonds -1.8%; d centre -1.98 eV", "Al at 0.33 1.45 16.62; 10 neighbours; moved by -0.01 +0.02 +0.11; bonds +0.7%", "Ni at 2.75 2.01 16.53; 10 neighbours; moved by -0.03 +0.10 -0.10; bonds -1.8%; d centre -1.98 eV", "Al at 7.29 0.53 16.42; 12 neighbours; moved by +0.00 +0.05 +0.13; bonds +0.8%", "Ni at 9.71 0.99 16.36; 11 neighbours; moved by -0.01 +0.04 -0.04; bonds -0.5%; d centre -1.93 eV", "Al at 2.44 8.18 16.22; 12 neighbours; moved by +0.01 +0.07 +0.17; bonds +1.0%", "Ni at 4.85 0.03 16.19; 12 neighbours; moved by -0.01 +0.03 +0.02; bonds +0.1%; d centre -2.15 eV", "Ni at 0.01 7.69 15.96; 12 neighbours; moved by +0.01 +0.05 +0.03; bonds -0.1%; d centre -2.15 eV", "Al at 9.44 7.17 15.79; 13 neighbours; moved by +0.06 +0.02 -0.03; bonds -0.4%"]}, {"kinks'_spacing_ang": 11.6, "terraces'_mean_width_ang": 8.5, "missing_neighbours_per_kink_beyond_the_straight_step's": 0.67, "fall_in_the_kink's_energy_by_relaxation_meV": -29, "each_kink_has": "0.5 more Al atoms than the crystal and its terraces would have", "its_changes_in_numerical_checks": {"slabs about 9.5 Å thick in place of 12.5": "+88 meV (134%)", "a k-mesh about 1.25 times as coarse each way": "+1 meV (1%)", "slabs about 18 Å thick in place of 12.5": "+1 meV (1%)"}, "face": "(10 7 -2)", "atoms": {"Al": 53, "Ni": 52}, "thickness_in_the_terrace's_layers": 6.1, "cell_ang": [[11.804, 0.0, 0.0], [0.0, 8.589, 0.0], [0.0, 0.0, 24.0]], "upper_face's_atoms_that_lack_neighbours": ["Al at 8.24 7.54 17.90; 7 neighbours; moved by -0.09 -0.10 -0.12; bonds -2.1%", "Al at 3.48 6.62 17.72; 8 neighbours; moved by +0.01 -0.06 -0.07; bonds -0.9%", "Ni at 5.94 7.01 17.68; 8 neighbours; moved by +0.04 -0.15 -0.23; bonds -3.9%; d centre -1.87 eV", "Al at 10.44 5.68 17.55; 9 neighbours; moved by +0.03 -0.04 +0.00; bonds +0.2%", "Ni at 1.14 6.09 17.47; 8 neighbours; moved by +0.10 -0.11 -0.20; bonds -3.5%; d centre -1.79 eV", "Al at 5.57 4.71 17.40; 10 neighbours; moved by +0.01 -0.06 +0.08; bonds +0.7%", "Ni at 8.02 5.24 17.30; 10 neighbours; moved by +0.04 -0.01 -0.14; bonds -1.9%; d centre -2.06 eV", "Al at 0.70 3.79 17.18; 10 neighbours; moved by +0.00 -0.03 +0.09; bonds +0.7%", "Ni at 3.14 4.29 17.07; 10 neighbours; moved by +0.01 +0.00 -0.14; bonds -2.0%; d centre -1.98 eV", "Al at 7.64 2.86 16.93; 10 neighbours; moved by +0.00 +0.00 +0.07; bonds +0.6%", "Ni at 10.06 3.38 16.85; 10 neighbours; moved by -0.01 +0.04 -0.12; bonds -1.8%; d centre -1.98 eV", "Al at 2.76 1.91 16.72; 10 neighbours; moved by -0.02 +0.00 +0.09; bonds +0.6%", "Ni at 5.18 2.46 16.64; 10 neighbours; moved by -0.03 +0.07 -0.11; bonds -1.8%; d centre -1.99 eV", "Al at 9.73 0.99 16.51; 11 neighbours; moved by +0.01 +0.04 +0.12; bonds +0.8%", "Ni at 0.32 1.53 16.40; 10 neighbours; moved by -0.02 +0.10 -0.11; bonds -2.0%; d centre -2.00 eV", "Ni at 7.28 0.51 16.33; 12 neighbours; moved by -0.01 +0.03 +0.04; bonds +0.2%; d centre -2.20 eV", "Al at 4.86 0.05 16.32; 12 neighbours; moved by +0.00 +0.05 +0.15; bonds +0.9%", "Al at 0.02 7.70 16.11; 12 neighbours; moved by +0.02 +0.07 +0.17; bonds +1.0%", "Ni at 2.41 8.15 16.07; 12 neighbours; moved by -0.02 +0.04 +0.02; bonds +0.0%; d centre -2.15 eV", "Ni at 9.42 7.20 15.81; 13 neighbours; moved by +0.05 +0.04 -0.01; bonds +0.1%; d centre -2.33 eV"]}], "straight_slab": {"terraces'_width_ang": 8.2, "face": "(4 3 -1)", "atoms": {"Ni": 22, "Al": 22}, "thickness_in_the_terrace's_layers": 6.3, "cell_ang": [[4.959, 0.0, 0.0], [1.653, 8.428, 0.0], [0.0, 0.0, 23.8]], "upper_face's_atoms_that_lack_neighbours": ["Al at 1.67 6.92 17.73; 8 neighbours; moved by +0.02 -0.05 -0.07; bonds -0.8%", "Ni at 4.20 6.84 17.58; 8 neighbours; moved by +0.07 -0.13 -0.22; bonds -3.6%; d centre -1.80 eV", "Al at 3.31 4.66 17.32; 10 neighbours; moved by +0.00 -0.04 +0.09; bonds +0.7%", "Ni at 5.79 4.71 17.11; 10 neighbours; moved by +0.01 +0.01 -0.12; bonds -1.9%; d centre -1.98 eV", "Al at 4.94 2.44 16.77; 10 neighbours; moved by -0.02 +0.01 +0.10; bonds +0.6%", "Ni at 2.46 2.52 16.57; 10 neighbours; moved by -0.02 +0.09 -0.10; bonds -1.9%; d centre -2.00 eV", "Al at 1.66 0.22 16.28; 12 neighbours; moved by +0.00 +0.06 +0.17; bonds +1.0%", "Ni at 4.11 0.21 16.15; 12 neighbours; moved by -0.03 +0.05 +0.04; bonds +0.1%; d centre -2.14 eV"]}}, "bulk_lattices_ang": {"r²SCAN+rVV10": {"a": 2.857}, "PBEsol": {"a": 2.863}, "RPBE": {"a": 2.916}, "LDA": {"a": 2.837}}, "doubts": ["Some of these results are doubtful; see the notes after them."], "notes_on_the_results": {"doubts": ["In at least one method the cheapest pair of kinks has a negative energy, which would make the straight step unstable, unless it comes from numerical error or from the kinks' interaction at this close spacing."]}, "run_times": ["r²SCAN+rVV10 fit of a bulk lattice, in VASP, 3 runs (1 to 2 atoms): 113 to 470 s each on 16 vCPUs (AMD EPYC).", "PBEsol fit of a bulk lattice, in VASP, 3 runs (1 to 2 atoms): 15 to 123 s each on 16 vCPUs (AMD EPYC).", "RPBE fit of a bulk lattice, in VASP, 3 runs (1 to 2 atoms): 18 to 62 s each on 16 vCPUs (AMD EPYC, Intel Xeon).", "LDA fit of a bulk lattice, in VASP, 3 runs (1 to 2 atoms): 18 to 122 s each on 16 vCPUs (AMD EPYC).", "PBEsol relaxation of a slab, in VASP, 15 runs (32 to 151 atoms): 367 to 3,253 s each on 32 vCPUs (AMD EPYC, Intel Xeon).", "r²SCAN+rVV10 single point of a slab, in VASP, 6 runs (44 to 105 atoms): 1,006 to 11,140 s each on 32 vCPUs (AMD EPYC, Intel Xeon).", "PBEsol relaxation of a slab, in VASP, 10 runs (8 to 26 atoms): 165 to 1,260 s each on 16 vCPUs (AMD EPYC, Intel Xeon).", "r²SCAN+rVV10 single point of a slab, in VASP, 10 runs (8 to 26 atoms): 833 to 5,062 s each on 16 vCPUs (AMD EPYC, Intel Xeon).", "PBEsol single point of a slab, in VASP, 20 runs (32 to 151 atoms): 463 to 17,316 s each on 32 vCPUs (AMD EPYC, Intel Xeon).", "PBEsol single point of a slab, in VASP, 10 runs (8 to 26 atoms): 164 to 2,080 s each on 16 vCPUs (AMD EPYC).", "RPBE single point of a slab, in VASP, 5 runs (44 to 105 atoms): 1,012 to 7,644 s each on 32 vCPUs (AMD EPYC).", "RPBE single point of a slab, in VASP, 10 runs (8 to 26 atoms): 208 to 2,611 s each on 16 vCPUs (AMD EPYC).", "LDA single point of a slab, in VASP, 5 runs (44 to 105 atoms): 917 to 5,277 s each on 32 vCPUs (AMD EPYC, Intel Xeon).", "LDA single point of a slab, in VASP, 10 runs (8 to 26 atoms): 182 to 2,411 s each on 16 vCPUs (AMD EPYC, Intel Xeon)."]}